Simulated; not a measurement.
{"formula": "K6LiFe24S26Cl", "space_group": "Pmm2", "property": "magnetocrystalline anisotropy and orbital moments", "method": {"name": "r²SCAN with spin–orbit coupling, by second variation with a local stand-in for r²SCAN's exchange–correlation kernel in the spins' response", "program": "dft", "known_error": "On insulators with first-row d³ or high-spin d⁵ ions in our tests, it missed the measured anisotropy by up to 0.35 meV per magnetic atom."}, "notes": ["These values belong to the calculated collinear order, which may well not be the real one, and another order would have others.", "Orbital moments are means over a site's atoms, within atomic spheres, in second variation, and positive where parallel to the atom's spin.", "The finest k-mesh has 216 points, with 590 empty bands and a smearing of 0.05 eV.", "The remaining notes are on the crystal's structure and ground state.", "r²SCAN can choose the wrong magnetic order, or give one to a crystal that really has none."], "caution": "Some of these results are doubtful; see the notes after them.", "values": {"anisotropy_constant_MJ_per_m3": 0.13, "anisotropy_energy_meV_per_magnetic_atom": 0.04, "easy_axis": "b", "hard_axis": "c", "direction_is_clear_of_the_known_error": false, "orbital_moments_μB": {"spins along b": {"Fe4": 0.051, "Fe3": 0.04, "Fe2": 0.041, "Fe1": 0.042, "Fe6": 0.041, "Fe5": 0.054}, "spins along a": {"Fe4": 0.048, "Fe3": 0.039, "Fe2": 0.041, "Fe1": 0.041, "Fe6": 0.04, "Fe5": 0.049}}}, "structure": {"cell": {"a": 10.343, "b": 10.375, "c": 10.696}, "sites": [["K", "1a", 0, 0, 0], ["K", "1a", 0, 0, 0.4104], ["K", "2e", 0.3001, 0, 0.7042], ["K", "2g", 0, 0.2984, 0.7058], ["Li", "1d", 0.5, 0.5, 0.2039], ["Fe", "4i", 0.1259, 0.3731, 0.0717], ["Fe", "4i", 0.1257, 0.3736, 0.3395], ["Fe", "4i", 0.3737, 0.1253, 0.0753], ["Fe", "4i", 0.3741, 0.1249, 0.3366], ["Fe", "4i", 0.3744, 0.3748, 0.8372], ["Fe", "4i", 0.3746, 0.3746, 0.5747], ["S", "1b", 0, 0.5, 0.4758], ["S", "1b", 0, 0.5, 0.9361], ["S", "1c", 0.5, 0, 0.4718], ["S", "1c", 0.5, 0, 0.9382], ["S", "1d", 0.5, 0.5, 0.4384], ["S", "1d", 0.5, 0.5, 0.9715], ["S", "2e", 0.2483, 0, 0.2067], ["S", "2f", 0.2464, 0.5, 0.2055], ["S", "2f", 0.2509, 0.5, 0.7067], ["S", "2g", 0, 0.252, 0.2058], ["S", "2h", 0.5, 0.2494, 0.2064], ["S", "2h", 0.5, 0.2506, 0.7065], ["S", "4i", 0.2346, 0.2353, 0.9427], ["S", "4i", 0.2352, 0.2372, 0.469], ["Cl", "1a", 0, 0, 0.7047]], "relaxed_in": "r²SCAN", "starting_structure": "a measured one from the Crystallography Open Database"}, "ground_state": {"method": "r²SCAN", "program": "dft", "energy_above_hull_meV_per_atom": 0, "magnetic_order": "ferrimagnetic"}, "notes_on_the_results": {"notes": ["In the calculated order, spins are parallel out to 2.63 Å, and opposed in all of the Fe3–Fe4 pairs at 2.80 Å and in all of the Fe5–Fe6 pairs at 2.81 Å. An element's sites are numbered as they come in the structure. The real crystal's pattern can be another.", "Spin–orbit coupling is added to the collinear state by second variation. In r²SCAN the spin moments within atomic spheres are Fe4 2.97, Fe3 −3.13, Fe2 −3.10, Fe1 3.10, Fe6 3.13, Fe5 −2.96, S5 0.16, S6 −0.13, S3 0.13, S4 −0.15, S1 −0.17, S2 0.16, S12 0.03 μB. Without spin–orbit coupling, and on a rough k-mesh, the gap is about 0.1 eV.", "The easiest direction comes out as b. Spins along a cost 0.0397 meV per magnetic atom more, and along c, the hardest, 0.0465. The barrier between the first two is K = 0.133 MJ/m³, to within about 0.001 from the k-points and their smearing. K is less than semilocal functionals usually miss by in an insulator, so which direction is easier isn't settled.", "In meV per magnetic atom, the energy along a less that along b is made of +0.0205 from spin–orbit coupling in second variation and +0.0192 from the dipolar fields of every atom's moment, an anion's too (without a sample's shape). Half the change in each element's spin–orbit energy is K +0.0000, Li +0.0000, Fe +0.0190, S +0.0011, Cl +0.0000. That splits what two elements cause together equally between them, and would add up to the first part if second order were exact.", "The anisotropy is for 0 K, and includes the dipolar energy. We haven't tested the orbital moments against measurements. The anisotropy belongs to the distorted crystal, and can be quite different in space group Pm-3m, with which the relaxation began.", "The remaining notes are on the crystal's structure and ground state.", "The crystal's structure is within 0.1 Å of space group P4/mmm.", "The crystal's relaxation began in space group Pm-3m with 58 atoms in the primitive cell, and didn't keep that symmetry.", "Its opposed Fe moments are equal, as in an antiferromagnet, and it counts as ferrimagnetic only because no symmetry relates their sites.", "Without a U, the gap in r²SCAN of a compound with moments on an open d shell can be several times too narrow."]}, "run_times": {"this_property": ["r²SCAN single point with force-theorem magnetic anisotropy, 2 runs (58 atoms, 3×3×3 k-mesh, spin-polarised): 22 min and 2.5 h (6×6×6 k-mesh for the non-self-consistent bands) on 16 vCPUs (Intel Xeon).", "pymatgen, Ewald sums of magnetic dipoles: 2 s on 4 vCPUs (AMD EPYC).", "Together these used 45 vCPU-hours."]}}